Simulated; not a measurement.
{"formula": "KLaTeSe", "space_group": "R3m", "property": "spin–orbit splittings at the band edges", "method": {"name": "r²SCAN with spin–orbit coupling", "program": "dft", "known_error": "In our tests on 11 semiconductors with no atom heavier than tellurium, r²SCAN's split-off energies were typically 5% under the measured ones (in Carrier and Wei, arXiv:cond-mat/0403409), while its gaps are usually too narrow, and its spin splittings have had only one test against measurement (Sakano et al., arXiv:1205.3005)."}, "notes": ["The bands, and so the gap, were made self-consistent with spin–orbit coupling, with no atom moved.", "Coordinates of k are in the reciprocal axes of the conventional cell.", "The remaining notes are on the crystal's structure and ground state.", "The gap in r²SCAN+rVV10 is typically 20 to 30% too narrow, by our tests.", "With spin–orbit coupling a gap in r²SCAN+rVV10 is usually too narrow, so it needn't be nearer the real one than the gap without."], "caution": "Some of these results are doubtful; see the notes after them.", "structure": {"cell": {"a": 4.542, "c": 23.478}, "sites": [["K", "3a", 0, 0, 0], ["La", "3a", 0, 0, 0.4899], ["Te", "3a", 0, 0, 0.2363], ["Se", "3a", 0, 0, 0.7576]], "relaxed_in": "r²SCAN+rVV10", "starting_structure": "a calculated one from the Alexandria database"}, "values": {"r²SCAN_gap_without_the_coupling_eV": 2.08, "r²SCAN_gap_with_the_coupling_eV": 1.86, "valence_top_at": "Γ", "conduction_bottom_at": "zone-boundary point k = (0, 0.5, 1)", "valence_spin_splitting_meV": 0, "valence_spin_splitting_coefficient_α_eV_Å": "under 0.05", "conduction_spin_splitting_meV": 0, "conduction_spin_splitting_coefficient_α_eV_Å": 0.05}, "ground_state": {"method": "r²SCAN+rVV10", "program": "dft", "energy_above_hull_meV_per_atom": 11, "magnetic_order": "none"}, "notes_on_the_results": {"notes": ["Without the coupling, the valence edge at Γ has three levels within 411 meV. With it, the second pair of levels there lies 251 meV lower than the first, and the third 862 meV lower. The closest fit to one threefold level has a split-off energy of 641 meV. That doesn't count as a value, since levels so far apart may be unrelated, and fit by chance.", "Without the coupling, the conduction edge isn't a threefold level that lies clear of the other bands, so it gets no split-off energy.", "Spins at the valence edge: the band's two branches lie within 1 meV of each other. Near Γ they have no splitting that is linear in k, or one with a coefficient under 0.05 eV Å.", "Spins at the conduction edge: the band's two branches lie within 1 meV of each other. Near the zone-boundary point k = (0, 0.5, 1) they part by 2αk, with a linear coefficient α of 0.05 eV Å along [1 0 0], under 0.05 roughly along [1 2 0], and next to nothing at right angles to both. The spins mix Rashba's pattern with Dresselhaus's. Their component along any one axis makes up at most 88% of their squared length, with each direction of k weighted by its splitting squared. The points that are equivalent to it, or nearly, have other axes, and over them all the share is 50%. Rashba's pattern makes up 18% of the spins' squared length, with the same weights."]}, "run_times": {"this_property": ["r²SCAN single point, 2 runs (4 atoms): 5 s (64 k-points) and 8 s (256 k-points) on 4 vCPUs (Intel Xeon).", "r²SCAN single point with band energies, 2 runs (4 atoms, 64 k-points): 6 s (bands at 8 k-points) and 8 s (bands at 50 k-points) on 4 vCPUs (Intel Xeon).", "r²SCAN+SOC single point with band energies (4 atoms, 64 k-points, with a search for the band edges over many further k-points): 19 s on 16 vCPUs (Intel Xeon).", "Together these used 6.9 vCPU-minutes."]}}